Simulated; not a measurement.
{"formula": "Na4CdU3N8", "space_group": "R-3m", "property": "point defect", "of": {"defect": "Eu on Na's site", "site": ["Na", "3a", 0, 0, 0]}, "method": {"name": "DD-RSH-CAM supercell at one k-point, with the atoms held where r²SCAN left them after a search in PBEsol, and corrected for its size", "program": "VASP 6.6.1, with our DFT code for the band gap and the permittivities, and pydefect 0.10.1 for the correction", "known_error": "Levels of a 4f shell weren't checked against measurement, but in r²SCAN Eu's lay 1.1 and 2.9 eV nearer the valence band, in two crystals, than an empirical model of spectra puts them."}, "notes": ["Each charge's spin was set by Hund's rule. Only the nearest neighbours are listed, so longer bonds may be left out.", "The remaining notes are on the crystal's structure and ground state.", "One of its competing phases is an azide, and r²SCAN makes azides too stable beside N₂. So an azide can seem stable though the real one would release energy by giving off N₂.", "In our tests against measurement, r²SCAN bound U₂N₃ too strongly, by 0.12 to 0.15 eV per atom, though it had UN's formation energy right.", "With spin–orbit coupling a gap in r²SCAN is usually too narrow, so it needn't be nearer the real one than the gap without."], "caution": "Some of these results are doubtful; see the notes after them.", "structure": {"cell": {"a": 6.901, "c": 16.82}, "sites": [["Na", "3a", 0, 0, 0], ["Na", "9e", 0.5, 0, 0], ["Cd", "3b", 0, 0, 0.5], ["U", "9d", 0.5, 0, 0.5], ["N", "6c", 0, 0, 0.23], ["N", "18h", 0.1482, 0.8518, 0.1037]], "relaxed_in": "r²SCAN", "starting_structure": "a calculated one from the Alexandria database"}, "values": {"host_band_gap_eV": 2.78, "stable_charges": [2, 0], "further_charges_may_be_stable": true, "transition_levels": [{"charges": "+2/0", "above_valence_band_eV": 1.94, "below_conduction_band_eV": 0.84}]}, "ground_state": {"method": "r²SCAN", "program": "our DFT code", "energy_above_hull_meV_per_atom": 27, "magnetic_order": "none"}, "notes_on_the_results": {"notes": ["Charges from +4 to 0 were calculated, in a supercell of 64 atoms whose images lie 9.7 Å apart. There, at one mean-value k-point, away from Γ, VASP relaxed 18 defect structures with PBEsol, and then, with r²SCAN, the best at each charge that the defect held. A relaxation stops, often at its first step in the second functional, once it is predicted to gain under 4 meV more in the first or 8 meV in the second, and that gain is counted. One that runs out of steps may have up to 50 meV left. The size correction (after Kumagai and Oba) uses a static permittivity of 9 to 30 by axis. Of two sites it is on the one that is lowest at a charge of +2, by 0.89 eV in PBEsol. Its other charges were started only there, and on another site its levels may differ.", "VASP then ran DD-RSH-CAM on four of the defect's structures and on the perfect cell, with the atoms held. Those are the states that were stable in r²SCAN or might become so, with any other spin that lay lowest in PBEsol but that neither of the two could hold, and the hybrid hasn't tested any other charge. The valence-band top is the perfect cell's highest level, moved by r²SCAN's step from its k-point to the true top, and the gap of 2.8 eV is DD-RSH-CAM's by our DFT code. These values leave out spin–orbit coupling, which narrows the ground state's gap by 0.21 eV. DD-RSH-CAM's share of exact exchange falls from 100% at short range to 14% at long range, which is the inverse of the crystal's electronic permittivity, and is half way between at 0.4 Å. Where a band edge is made of f levels, DD-RSH-CAM's gap can be far too wide. In our tests of CeO₂ and ThO₂, whose f shells are empty, it is 5.0 and 7.3 eV, where HSE06 gives 3.6 and 6.1.", "As the Fermi level rises through the gap, the defect's charge goes from +2 to 0. (+2/0) lies 1.94 eV above the valence-band top and 0.84 eV below the conduction-band bottom. It takes more than one electron at once (negative U), and there the charge +1 lies 0.76 eV higher. No negative state was found to be stable in the gap.", "Counting from the valence-band top, the study from r²SCAN's energies, in HSE06's gap of 2.3 eV, has (+2/+1) at 0.97 eV; (+1/0) at 1.35 eV. That puts (+2/+1) 1.30 eV and (+1/0) 0.93 eV below HSE06's conduction-band bottom.", "At a charge of +2, with six unpaired electrons and 98% of the atoms' spin on one Eu, it has 6 N at 2.40 to 2.45 Å, where Na had 6 N at 2.49 Å. At a charge of 0, with eight unpaired electrons and 81% of the atoms' spin on one Eu, it has 6 N at 2.45 Å, where Na had 6 N at 2.49 Å.", "In DD-RSH-CAM some of the charge is in a band at a charge of +3, so that state is left out.", "At a charge of 0, DD-RSH-CAM leaves a force of 1.2 eV/Å, net of any in the perfect cell, on an atom, so that state might gain up to some tenths of an eV by relaxing.", "Where Eu has a partly filled d or f shell, its levels are less sure, since its structures and spins come from semilocal functionals, and a hybrid too can misplace such a shell. Spin–orbit coupling is left out, though it is strong in the f shell of Eu. Much of the conduction-band bottom lies on U, whose 5f levels r²SCAN misplaces, so the defect's levels are less sure than usual. No run was made at a negative charge, since the search stops where PBEsol shows no level of the defect's own for more electrons, so such a state isn't ruled out.", "These further numbers aren't settled. A state at a charge of +3 isn't counted, since some of the charge is in a band. If it is counted, then by DD-RSH-CAM's own states, at +3, +2, +1 and 0, (+3/+2) lies 0.00 eV above the valence-band top. The energy of so spread a hole depends on the cell. At its one k-point, the perfect crystal's highest filled level lies 0.18 eV below the valence-band top, and the hole gains up to 0.26 eV by exchange with itself.", "The remaining notes are on the crystal's structure and ground state.", "At its size, the gap in r²SCAN is typically 20 to 40% too narrow, by our tests, and can be under half the real one."]}, "run_times": {"this_property": ["Our DFT code, r²SCAN DFPT permittivity and Born charges with their ground state (16 atoms, 98 k-points, 256-point k-mesh for the field's response in a reduced basis): 5.0 min on 16 vCPUs (Intel Xeon).", "Our DFT code, RPA@r²SCAN dielectric matrix at one q-point with its ground state (16 atoms, 4 k-points, 965 empty bands, 150 eV screening cutoff): 26 s on 16 vCPUs (Intel Xeon).", "Our DFT code, DD-RSH-CAM single point (16 atoms, 4×4×4 k-mesh): 60 s on 16 vCPUs (Intel Xeon).", "Our DFT code, r²SCAN single point (16 atoms, 50 k-points): 9 s on 4 vCPUs (Intel Xeon).", "Our DFT code, HSE06 single point (16 atoms, 4×4×4 k-mesh): 36 s on 16 vCPUs (Intel Xeon).", "Our DFT code, r²SCAN single point with band energies (16 atoms, 108 k-points, bands at 4 k-points): 18 s on 4 vCPUs (Intel Xeon).", "Our DFT code, r²SCAN DFPT Γ-point phonons, permittivity and Born charges with their ground state (16 atoms, 98 k-points, 256-point k-mesh for the field's response in a reduced basis): 19 min on 16 vCPUs (Intel Xeon).", "pydefect, finite-size charge corrections, 21 runs: 2 to 3 s each on 4 vCPUs, summing to 51 s.", "Its runs, timed or not, include those on the perfect crystal, and the semilocal search for the defect's structures."]}}